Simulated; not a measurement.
{"property": "capture of carriers at a defect's level", "host": "α-quartz SiO₂", "formula": "SiO2", "space_group": "P3_221", "defect": "F on a site of O next to a vacancy of O", "symbol": "F_O–v_O", "level": "(0/-1)", "method": "Every value is calculated by DFT, and not measured, in our plane-wave PAW DFT code. Each is under its method's name: the screened hybrid HSE06; DD-r²SCAN, which is r²SCAN with a share of 1/ε∞ = 0.417 of unscreened exact exchange; the middle-range hybrid HISS; or plain r²SCAN, whose gap is too narrow. The cell has 144 sites, on r²SCAN's lattice, with one mean-value k-point and smooth cutoffs centred on 510 eV (HSE06 and HISS) and 570 eV (DD-r²SCAN and r²SCAN). Each charge's start came from a search of many sites, shapes and spins in r²SCAN and HSE06, on an earlier build. HSE06 relaxed those starts. To find two states that a downhill path joins, one charge's structure is then given the other charge and relaxed. Each method relaxed both states at those spins, and followed each along the line through the minima, with closed shells kept unpolarised. Lower electronic states were searched for at both minima's structures, and not at the other points. The points take a looser SCF tolerance than the default, which moved a test's energy by under 0.2 meV. Where the carrier leaves its orbital on the defect, the difference of the two curves is extended as a straight line. Levels have Kumagai and Oba's correction (Phys. Rev. B 89, 195205), and count from that method's own band edges. The ions beyond the cell are added, as a second vibration that a point charge displaces, to the relaxation energies, Huang–Rhys factors, light, barriers and cross-sections. Cross-sections follow Alkauskas, Yan and Van de Walle (Phys. Rev. B 90, 075202), on each method's anharmonic curves. All take HSE06's electron–phonon coupling with the bands within 26 meV of the edge, uncorrected for the cell's charge, and a point charge's Sommerfeld factor at HSE06's harmonic mean mass. That analysis is by our own code. There is no spin–orbit coupling, dispersion term, vibrational entropy or narrowing of the gap by vibrations.", "lab_check": {"result": "This kind missed most of the marks that were set before it was compared with measurements. Only its levels passed. The figures are HSE06's, mostly for Si, Ge and GaN, and no gate oxide or silicon nitride was checked.", "levels": "Passed in HSE06 and DD-r²SCAN, and missed in the other two. 55 of 57 were found, and missed by 0.13 eV on average (10% of the gap), and by up to 0.67. DD-r²SCAN's missed by 0.13, HISS's by 0.18 and r²SCAN's by 0.28. Differences within a host missed by 0.14 eV, which is 90% of their mean size, though those over 0.2 eV had the right sign in 93% of pairs. The only three in oxides (Ga₂O₃ and ZnO) were all about 0.4 eV too shallow (34 to 71% of their depth). HSE06's gaps of GaN and AlN are 8% too narrow, and the other hybrids' 5 to 16% too wide. Oxides' gaps may be further off.", "relaxation_energies": "Missed. 20 were too large by 0.17 eV on average (53% of the measured mean), as an offset and not a factor, and the other hybrids' were larger still. In GaN about 0.07 eV of that comes from how the measured ones are defined. Changes within a host were good to 28%, and those over 0.1 eV had the right sign in 96% of pairs. Ten phonon energies were 37% too low, largely as they leave out the ions beyond the cell.", "light": "Missed. All 16 energies were too low, by 0.45 eV on average (17%; DD-r²SCAN's missed by 12% and HISS's by 11%) and by up to 1.3 in ZnO, though changes over 0.2 eV within a host all had the right sign. Ten widths in GaN were within 11% on average, but their order was unreliable.", "cross_sections": "Missed badly. 30 of 44 got a value. The 16 that release under three times their relaxation energy were off by a median factor of 10, and by up to 10⁵. The other 14 were off by a median factor of about 6,000, and by up to 10¹⁰ or more, nearly all too low, as were all 7 at attractive centres.", "barriers": "Missed. The cross-sections' own had a value for only 11, which missed by 0.02 eV on average, or as much as their size. Of the 16 classical barriers on the curves, 8 were under 0.1 eV, and the rest were 0.12 to 2.3 eV. So a high barrier or a small cross-section here doesn't show that the real capture is slow."}, "known_error": "A random sample, of 69 levels of 25 defects, was repeated in HSE06 in a cell about twice as large, at one k-point. In gaps over 2 eV the levels moved by 0.3% of the gap on average, the relaxation energies by 1.5% of their mean and the barriers by 5% of theirs. In narrower gaps those were 1.3%, 7% and 27%, the last mostly in a few cases. Cross-sections typically moved under twofold, but at worst by over 10⁵ (in Ge). By the later, fuller set of those repeats, about one in nine distances between the minima, and one in seven Huang–Rhys factors, moved by 10% or more. Searching 26 crossings in all coordinates changed their barriers by about 20% of their mean, and lowered 5 by over 0.1 eV. In a small cell, VASP's HSE06 repeated 172 sums of the two relaxation energies to 0.3% of their mean in the wider gaps, and to 0.5% in the narrower. In one more it ended in another electronic state, and was 55% higher. A barrier that rests on an extended curve is rough. Searching 61 defects again, with three times the random moves, found a lower state at 7 of their 183 stable charges (4%).", "definitions": "Q is the mass-weighted distance along the straight line from the higher charge's minimum (x = 0) to the lower's (x = 1). A charge's relaxation energy is its energy at the other's structure above its own minimum. Its phonon energy is from the cell's curvature along Q about that minimum, and its Huang–Rhys factor counts the phonons in its relaxation. A barrier on the curves is the least classical energy at which the two states meet, with the carrier at its band's edge. Tunnelling or a crossing off the line can make a real activation energy far lower, and a repulsive centre's field adds to it. Marcus's is (released − λ)²/4λ, for the mean relaxation energy λ, where the two are within twofold. A capture is inverted if it releases more than the final charge's relaxation energy. Light's energies are vertical ones, between the level and that band's edge. They're given where they lie in the gap and both charges keep the carrier on the defect, and don't show that it glows. A width is at half height, for a Gaussian. It takes one vibration along the line for all those in the cell, and so is narrower than they would give wherever soft and stiff ones both take part. A cross-section is for direct capture by many phonons alone, into one final structure, and is the coefficient over √(3kT/m), with the density-of-states mass. It leaves out capture through excited or hydrogen-like states, other vibrations, Auger capture and light, so a real one can be far larger. The carrier is taken to be in its band, though many oxides trap holes by themselves. A host's atom between the sites, with an empty site beside it, has sometimes just swung aside by about 1 Å, with its bonds whole. A small v is a vacancy.", "notes_with_values_in_HSE06_unless_they_name_another_method": ["Some of these results are doubtful; see the notes after them."], "band_gap_eV": {"HSE06": 7.82, "DD-r²SCAN": 10.58, "HISS": 8.97, "r²SCAN": 6.61}, "level_above_valence_band_eV": {"HSE06": 4.31, "DD-r²SCAN": 6.27, "HISS": 5.09, "r²SCAN": 3.51}, "distance_between_the_minima_u½Å": {"HSE06": 7.34, "DD-r²SCAN": 7.9, "HISS": 7.69, "r²SCAN": 7.3}, "longest_move_of_an_atom_Å": {"HSE06": 0.75, "DD-r²SCAN": 0.74, "HISS": 0.77, "r²SCAN": 0.73}, "part_of_each_relaxation_energy_from_ions_beyond_the_cell_eV": 0.33, "states": [{"charge": 0, "net_spin_μB": 1, "structure_in_HSE06": "One F lies between the sites, with 1 Si at 1.59 Å. A 2-fold site of O is empty, 1.07 Å from the F. A 2-fold site of O is empty, 4.30 Å from the F. The two empty sites are 3.40 Å apart. Of the host's other atoms, these have drawn together: Si–Si from 3.06 to 2.44 Å.", "relaxation_energy_eV": {"HSE06": 2.41, "DD-r²SCAN": 2.81, "HISS": 2.68, "r²SCAN": 2.26}, "phonon_energy_meV": {"HSE06": 22, "DD-r²SCAN": 22, "HISS": 22, "r²SCAN": 21}, "Huang_Rhys_factor": {"HSE06": 98.0, "DD-r²SCAN": 110.0, "HISS": 110.0, "r²SCAN": 93.0}}, {"charge": -1, "net_spin_μB": 0, "structure_in_HSE06": "One F lies between the sites, with 1 Si at 1.70 Å. A 2-fold site of O is empty, 1.62 Å from the F. A 2-fold site of O is empty, 4.66 Å from the F. The two empty sites are 3.40 Å apart. Of the host's other atoms, these have drawn together: Si–Si from 3.06 to 2.41 Å and Si–Si from 3.06 to 2.38 Å.", "relaxation_energy_eV": {"HSE06": 3.34, "DD-r²SCAN": 3.54, "HISS": 3.59, "r²SCAN": 3.24}, "phonon_energy_meV": {"HSE06": 36, "DD-r²SCAN": 36, "HISS": 36, "r²SCAN": 36}, "Huang_Rhys_factor": {"HSE06": 85.0, "DD-r²SCAN": 92.0, "HISS": 92.0, "r²SCAN": 83.0}}], "electron_capture": {"reaction": "F_O–v_O(0) + e⁻ → F_O–v_O(-1)", "centre": "neutral", "energy_released_eV": {"HSE06": 3.51, "DD-r²SCAN": 4.31, "HISS": 3.88, "r²SCAN": 3.1}, "barrier_on_the_curves_eV": {"HSE06": 0.01, "HISS": 0.03, "r²SCAN": 0.01}, "Marcus's_barrier_eV": {"HSE06": 0.04, "DD-r²SCAN": 0.1, "HISS": 0.05, "r²SCAN": 0.01}, "emitted_light_eV": {"HSE06": 0.18, "DD-r²SCAN": 0.77, "HISS": 0.3}, "its_width_at_0_K_eV": {"DD-r²SCAN": 0.55}, "absorbed_light_that_frees_the_carrier_eV": {"HSE06": 5.92, "DD-r²SCAN": 7.12, "HISS": 6.56, "r²SCAN": 5.36}, "doubts_on_the_cross_section": "A value over 8.7e-14 cm² passes what s-wave scattering allows at 300 K, so it only shows that the capture is very fast.", "direct_multiphonon_cross_section_at_300_K_cm²": {"HSE06": 2.5e-13, "DD-r²SCAN": 9.2e-15, "HISS": 1.8e-13, "r²SCAN": 3.2e-13}, "its_range_among_the_hybrids_in_decades": 1.4, "in_HSE06": {"coupling_eV_per_u½Å": 0.064, "coupling_taken_at": "F_O–v_O(-1)", "Sommerfeld_factor_at_300_K": 1.0, "coefficient_at_300_K_cm³_per_s": 4.2e-06, "cross_section_cm²": {"150 K": 3.5e-13, "450 K": 2e-13}, "its_activation_energy_near_300_K_eV": -0.01}}, "hole_capture": {"reaction": "F_O–v_O(-1) + h⁺ → F_O–v_O(0)", "centre": "attractive", "energy_released_eV": {"HSE06": 4.31, "DD-r²SCAN": 6.27, "HISS": 5.09, "r²SCAN": 3.51}, "barrier_rests_on_an_extended_curve_in": "HSE06, HISS and r²SCAN", "barrier_on_the_curves_eV": {"DD-r²SCAN": "not found, as too few points count", "r²SCAN": "0.3 to 0.5, by where the extension begins"}, "Marcus's_barrier_eV": {"HSE06": 0.18, "DD-r²SCAN": 0.76, "HISS": 0.31, "r²SCAN": 0.05}, "emitted_light_eV": {"HSE06": 1.9, "DD-r²SCAN": 3.46, "HISS": 2.41, "r²SCAN": 1.25}, "its_width_at_0_K_eV": {"HSE06": 0.64, "DD-r²SCAN": 0.67, "HISS": 0.67, "r²SCAN": 0.61}, "absorbed_light_that_frees_the_carrier_eV": {"HSE06": 7.64, "DD-r²SCAN": 9.81, "HISS": 8.68}, "doubts_on_the_cross_section": "An attractive centre often captures much faster through its hydrogen-like states.", "direct_multiphonon_cross_section_at_300_K_cm²": {"HSE06": 3.5e-19, "HISS": 1.2e-21}, "its_range_among_the_hybrids_in_decades": 2.5, "in_HSE06": {"coupling_eV_per_u½Å": 0.0071, "coupling_taken_at": "F_O–v_O(0)", "Sommerfeld_factor_at_300_K": 63.0, "coefficient_at_300_K_cm³_per_s": 2e-12, "cross_section_cm²": {"150 K": 2.5e-19, "450 K": 8.1e-19}, "its_activation_energy_near_300_K_eV": 0.04}}, "agreement_between_methods": {"the_level_lies": {"in the gap's upper half": "HSE06, DD-r²SCAN, HISS and r²SCAN"}, "the_lower_barrier_on_the_curves_is": {"the electron's": "HSE06 and HISS"}, "the_electron's_capture_is": {"inverted": "HSE06, DD-r²SCAN and HISS", "not inverted": "r²SCAN"}, "the_hole's_capture_is": {"inverted": "HSE06, DD-r²SCAN, HISS and r²SCAN"}, "range_of_λ_among_the_hybrids_as_percent_of_its_mean": 10}, "atoms_in_HSE06": {"orbital_that_takes_the_carrier": "By Löwdin's projections at x = 0.43 and one k-point, which can make like atoms differ, it has 52% on Si4 (mostly p), 13% on Si3 (mostly p), 7% on F1 (mostly p), 7% on O1 (mostly p) and 5% on O2 (mostly p), and 1% on the half of the atoms that is furthest from the defect.", "bonds_and_near_distances_that_change_most_Å_from_0_to_-1": ["Si3–Si4 3.304 → 2.378", "O2–Si3 1.609 → 1.749", "Si3–F1 1.593 → 1.697", "Si3–O3 1.601 → 1.680", "Si3–O4 1.602 → 1.673", "Si5–O2 1.632 → 1.586"], "shortest_distances_between_a_vacancy's_neighbours_Å": ["Si–Si 2.44 → 2.41 (3.06 in the perfect crystal)", "Si–Si 3.30 → 2.38 (3.06 in the perfect crystal)"], "columns": "atom | place at x = 0, in Å from the defect's middle | move to x = 1, in Å | moments at x = 0 and 1, in μB | Bader charges likewise", "nearest_atoms": ["F1 | 1.28 0.94 -0.76 | 0.19 0.65 0.34 | 0.09 0.00 | -0.90 -0.90", "Si1 | -1.44 -1.50 2.07 | 0.00 0.08 -0.10 | 0.01 0.00 | 2.54 2.58", "Si2 | -3.36 -1.29 0.58 | -0.03 0.01 -0.02 | 0.00 0.00 | 2.51 2.48", "Si3 | -0.07 0.95 -1.61 | 0.33 -0.28 0.43 | 0.04 0.00 | 3.35 3.06", "Si4 | 1.15 -1.39 0.39 | -0.05 0.24 -0.27 | 0.57 0.00 | 2.59 2.04", "O1 | 0.01 -1.88 1.43 | -0.07 0.25 -0.27 | 0.09 0.00 | -1.68 -1.69", "O2 | -0.82 -0.43 -1.95 | -0.07 0.00 0.04 | 0.03 0.00 | -1.68 -1.67", "O3 | 0.48 1.51 -3.00 | 0.26 -0.26 0.33 | 0.00 0.00 | -1.67 -1.67", "O4 | -1.06 1.89 -0.78 | 0.12 -0.27 0.27 | 0.00 0.00 | -1.68 -1.67", "O5 | 1.38 -2.54 -0.73 | 0.01 0.08 -0.09 | 0.06 0.00 | -1.68 -1.68"]}, "curves_in_HSE06": {"columns": "x | Q in u½Å | the cell's energy in eV above its own minimum, of F_O–v_O(0) | of F_O–v_O(-1). Brackets mark a point that the curve leaves out, as one charge's electrons are changing their state there or before it, and a dash one that wasn't obtained.", "points": ["-0.77 | -5.64 | 2.598 | 6.499", "-0.58 | -4.24 | 1.408 | 5.222", "-0.40 | -2.91 | 0.623 | 4.292", "-0.24 | -1.74 | 0.206 | 3.682", "0.00 | 0.00 | 0.000 | 3.003", "0.14 | 1.05 | 0.055 | 2.619", "0.29 | 2.10 | 0.189 | 2.174", "0.43 | 3.15 | 0.372 | 1.650", "0.57 | 4.19 | 0.608 | 1.082", "0.71 | 5.24 | 0.934 | 0.551", "0.86 | 6.29 | 1.406 | 0.156", "1.00 | 7.34 | 2.075 | 0.000", "1.14 | 8.37 | 2.951 | 0.183", "1.25 | 9.17 | (3.759) | 0.626", "1.36 | 10.00 | – | 1.430", "1.47 | 10.81 | – | 2.635"]}, "host_crystal": {"primitive_cell_Å": ["4.9192 0.0000 0.0000", "-2.4596 4.2602 0.0000", "0.0000 0.0000 5.4160"], "supercell_matrix": [[-2, 1, 0], [-2, -3, 0], [2, 1, 2]], "nearest_image_Å": 13, "means_over_directions_in_r²SCAN": {"optical_permittivity": 2.4, "static_permittivity": 4.5, "mean_longitudinal_optical_phonon_meV": 124}, "masses_of_one_band_and_valley_in_HSE06": {"electron": {"density_of_states": 0.49, "harmonic_mean": 0.49}, "hole": {"density_of_states": 4.2, "harmonic_mean": 3.0}}}, "notes_on_the_results": {"notes_with_values_in_HSE06_unless_they_name_another_method": ["This F_O–v_O(0) lies 1.07 eV above the lowest that was found at that charge, and so is metastable. The level between the two charges' lowest states is at 5.38 eV from the valence band's edge.", "In F_O–v_O(0), F has left its site.", "In F_O–v_O(-1), F has left its site.", "In HSE06, DD-r²SCAN, HISS and r²SCAN an atom moves by over 0.6 Å, so one straight vibration describes the change only roughly.", "In r²SCAN the range of the hole's barrier includes an extension from a point at which two orbitals seem to mix, which tends to be too high.", "A level that involves a strongly relaxed state can depend on the cell. "]}, "run_times": ["HSE06 relaxation and search for lower electronic states in our DFT code, 4 runs (143 atoms): 18 to 27 s each on one H100.", "HSE06 in our DFT code: both charges' relaxations, the points of both curves, and the searches for lower electronic states (143 atoms): 150 s on one H100.", "HSE06 relaxation of the perfect supercell, and band edges in the primitive cell, in our DFT code (144 atoms): 15 s on one H200.", "HSE06 electron–phonon couplings with the band edges in our DFT code (143 atoms): 104 s on one H100.", "DD-r²SCAN in our DFT code: both charges' relaxations, the points of both curves, and the searches for lower electronic states (143 atoms): 218 s on one H100.", "DD-r²SCAN relaxation of the perfect supercell, and band edges in the primitive cell, in our DFT code (144 atoms): 16 s on one H200.", "HISS in our DFT code: both charges' relaxations, the points of both curves, and the searches for lower electronic states (143 atoms): 171 s on one H100.", "HISS relaxation of the perfect supercell, and band edges in the primitive cell, in our DFT code (144 atoms): 24 s on one H200.", "r²SCAN in our DFT code: both charges' relaxations, the points of both curves, and the searches for lower electronic states (143 atoms): 647 s on 32 vCPUs (AMD EPYC 9755).", "r²SCAN relaxation of the perfect supercell, and band edges in the primitive cell, in our DFT code (144 atoms): 10 s on 32 vCPUs (AMD EPYC)."]}